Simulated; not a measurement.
{"formula": "Mg2TaN3", "space_group": "C2/m", "property": "relaxed structure and formation energy", "method": {"name": "r²SCAN", "program": "dft", "known_error": "On compounds other than oxides and halides in our tests, it missed measured formation enthalpies by 0.06 eV per atom and volumes by 1.6% on average. Its competing phases and elements may have used one too. Put on one zero, their energies agreed within 0.13 meV per atom in nine of ten, but about one magnetic run in fifty ended in another state."}, "notes": ["A learned potential took the relaxation's first steps, and DFT finished it. No distortion of lower symmetry was looked for, except any that an order of spins or orbitals brings, so the crystal may be unstable against one.", "The values with spin–orbit coupling rest on a further run, with no atom moved. All the others leave it out.", "The hull is built from a list of measured and predicted phases of these elements, in the same method. Most of those were relaxed by a learned potential and then loosely by DFT, which in a few left the potential's cell as it was.", "In our tests the cohesive energies of 22 transition metals missed by 0.4 eV per atom on average, and a compound carries its elements' errors in proportion.", "A label such as Mg1 counts that element's sites, in the structure's order.", "The formation energy is relative to hcp Mg, bcc Ta and N₂ molecules.", "The gap in r²SCAN is typically 20 to 30% too narrow, by our tests."], "caution": "Some of these results are doubtful; see the notes after them.", "values": {"formation_energy_eV_per_atom": -1.323, "energy_above_hull_meV_per_atom": 0, "cohesive_energy_eV_per_atom": 5.61, "band_gap_eV": 1.54, "gap_is_direct": false, "least_direct_gap_eV": 1.92, "density_g_per_cm3": 7.23, "volume_Å3_per_atom": 10.39, "magnetic_order": "none", "formation_energy_with_spin_orbit_eV_per_atom": -1.321, "band_gap_with_spin_orbit_eV": 1.51, "least_direct_gap_with_spin_orbit_eV": 1.92, "dimensions_of_bonding": 3, "is_polar": false, "nearest_neighbours_Å": {"Ta–N": 2.09, "Mg–N": 2.16}, "neighbours": {"Mg1": "6 N (2 at 2.16 and 4 at 2.26 Å) [MgN₆ octahedron, angles 86 to 94°]", "Mg2": "6 N (4 at 2.20 and 2 at 2.22 Å) [MgN₆ octahedron, angles 86 to 94°]", "Mg3": "6 N (2 at 2.19, 2 at 2.23 and 2 at 2.27 Å) [MgN₆ octahedron, angles 85 to 95°]", "Ta": "6 N (2 at 2.09, 2 at 2.10 and 2 at 2.12 Å), 9 Mg at 3.07 to 3.10 Å and 3 Ta (2 at 3.07 and 1 at 3.11 Å) [TaN₆ octahedron, angles 86 to 92°]", "N1": "2 Ta at 2.12 Å and 4 Mg (1 at 2.16, 1 at 2.22 and 2 at 2.23 Å)", "N2": "2 Ta at 2.09 and 2.10 Å and 4 Mg at 2.19 to 2.27 Å"}, "shortest_distances_of_other_pairs_Å": {"Mg–Mg": 3.01}, "lowest_mixture_of_other_formulas": [{"formula": "MgTaN2", "space_group": "I4_1/amd", "share_of_atoms": 0.667, "formation_energy_eV_per_atom": -1.292, "structure_is_from": "the Materials Project"}, {"formula": "Mg3N2", "space_group": "Ia-3", "share_of_atoms": 0.278, "formation_energy_eV_per_atom": -0.922, "structure_is_from": "the Materials Project"}, {"formula": "N2", "space_group": "Pa-3", "share_of_atoms": 0.056, "formation_energy_eV_per_atom": -0.016, "structure_is_from": "the Materials Project"}], "energy_above_that_mixture_meV_per_atom": -205}, "structure": {"cell": {"a": 5.35, "b": 9.251, "c": 5.351, "beta": 109.64}, "sites": [["Mg", "2a", 0, 0, 0], ["Mg", "2d", 0, 0.5, 0.5], ["Mg", "4g", 0, 0.3372, 0], ["Ta", "4h", 0, 0.168, 0.5], ["N", "4i", 0.2308, 0, 0.7377], ["N", "8j", 0.2479, 0.1743, 0.2672]], "relaxed_in": "r²SCAN", "before_relaxation": {"source": "a guess, made by putting other elements into another crystal's structure, and relaxing or resizing it with learned potentials", "space_group": "C2/m", "cell": {"a": 5.349, "b": 9.25, "c": 5.357, "beta": 109.64}, "sites": [["Mg", "2a", 0, 0, 0], ["Mg", "2d", 0, 0.5, 0.5], ["Mg", "4g", 0, 0.3375, 0], ["Ta", "4h", 0, 0.1678, 0.5], ["N", "4i", 0.2319, 0, 0.739], ["N", "8j", 0.2474, 0.1741, 0.2657]]}}, "notes_on_the_results": {"notes": ["Through their 6 N, Mg1 and Mg3 each share edges with 8 Mg and 4 Ta, and corners with 2 Mg (Mg–N–Mg 174 to 175°) and 4 Ta. Through its 6 N, Mg2 shares edges with 6 Mg and 6 Ta, and corners with 6 Mg (Mg–N–Mg 174 to 175°). Through its 6 N, Ta shares edges with 9 Mg and 3 Ta, and corners with 6 Mg.", "Another structure of this formula, one built by analogy with a form of Mg₂NbN₃, in space group C2/c, lies 2 meV per atom above the crystal, which counts as a tie, and its volume is about 18% larger.", "The relaxed crystal is itself among the listed phases, one built by analogy with a form of Mg₂NbN₃.", "No moments survive from a start with parallel spins.", "The band gap is indirect, from Γ to the zone-boundary point k = (0, 1, 0). The least direct gap lies at the zone-boundary point k = (0, 1, 0). Here k is in the reciprocal axes of the conventional cell."]}, "run_times": {"relaxation_and_ground_state": ["The learned potential PET-MAD, first guess at the structure, which DFT may not use (12 atoms): 12 s on 4 vCPUs (Intel Xeon).", "r²SCAN single point, 3 runs (12 atoms): from 5 s (60 k-points) to 8 s (288 k-points) on 4 vCPUs (AMD EPYC), summing to 21 s.", "r²SCAN relaxation (12 atoms, 84 k-points, 5 steps): 9 s on 4 vCPUs (AMD EPYC).", "r²SCAN single point with band energies (12 atoms, 84 k-points, bands at 150 k-points): 5 s on 16 vCPUs (AMD EPYC).", "r²SCAN single point with band energies (12 atoms, 84 k-points, bands at 10 k-points): 7 s on 4 vCPUs (AMD EPYC).", "r²SCAN+SOC single point with band energies (12 atoms, 60 k-points, bands at 11 k-points): 10 s on 16 vCPUs (AMD EPYC).", "Together these used 7.3 vCPU-minutes."]}}